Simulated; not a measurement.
{"fragment": "Al(CH3)3", "formula": "AlC3H9", "face": "NiAl(100)", "about": "Part of a network of reactions for the thermal atomic layer deposition of NiAl on itself. The slab was cut from the crystal at rev-vdW-DF2's lattice (a = 2.881 Å), and is 8.6 Å thick, with its lowest 57% of atoms held and Al outermost. In rev-vdW-DF2 its surface energy is 26% above that of the lowest face that was tried, (110), at chemical potentials midway between those of the film's equilibria with its two neighbouring solids. In rev-vdW-DF2's tests of this slab with Cl, CO and an adatom, a finer k-mesh than the energies' moved an energy of adsorption by up to 0.02 eV (1.4%), a wider cell (where the site was the same) by 0.007 eV (0.4%), and more held layers by 0.03 eV (1.9%), where the percentages are of those energies' mean size.", "method": "Plane-wave PAW DFT. rev-vdW-DF2 made the structures and vibrations, from starts that learned potentials proposed, and r²SCAN+rVV10, optB88-vdW and RPBE are single points on those structures. optB88-vdW is close kin to rev-vdW-DF2, so their agreement shows little, and RPBE has no dispersion, so it binds large fragments too weakly. A star marks what is adsorbed. Each fragment is alone in its cell on a clean face, where a film that grows is crowded and rough. Energies are electronic, with no zero-point energy unless they say so. The slab is Al48Ni36, with its lowest 48 atoms held, in a cell of 1.00 nm² by 27.5 Å, with a dipole correction. Its k-mesh is 2×2 shifted for structures and 3×3 shifted for energies, which are extrapolated from a Gaussian smearing of 0.2 eV. Each energy had a search for lower electronic states. rev-vdW-DF2's also tested for a magnet, and the other methods have spin only where it found one. Free molecules and solids were relaxed in rev-vdW-DF2 too, in cells and meshes of their own, and each method has one cutoff for them and the slab. Atoms count as bonded within 1.22 times the sum of their covalent radii plus 0.1 Å, and hollows of different stacking aren't told apart. Wavenumbers are with the slab held still, so by the reduced mass the stretch of a bond to one of its atoms is too low, by up to about half where that atom is much the lighter.", "search": "The learned potential PET-MAD relaxed 112 starts, which were made by bringing the free molecule down onto the face, and as that could put its centre on the slab, 48 more that were docked. It then tried 64 changes to the lowest. Another learned potential relaxed 144 more starts. DFT relaxed 4 of the proposed structures. Its state came from none of those searches' starts, but from a second search or a saddle's descent.", "known_errors": ["Against 9 binding energies of H, O and small molecules on Ru, Rh and Ir, derived from measurements, the mean absolute error was 0.33 eV (29% of the mean size) in rev-vdW-DF2, 0.49 (43%) in r²SCAN+rVV10, 0.33 (29%) in optB88-vdW and 0.29 (25%) in RPBE. In rev-vdW-DF2, all of them were too strong. RPBE's error is mostly that of NH₃ and two alkanes, which it binds too weakly or not at all. In rev-vdW-DF2, 7 differences between them of over 0.2 eV (0.61 on average) were 25% off, and 100% had the right sign. So rev-vdW-DF2 missed our pass mark (0.2 eV and 25%, with differences under 50% off and 85% right in sign). Trends between faces are barely tested. No measured case had a halogen, a precursor or a large ligand, or was on Mo or a compound.", "In all 26 whole reactions that were checked against tabulated enthalpies (of metal halides, carbonyls and RuO₄), all four methods put the way from the gaseous precursor to the film too far uphill, by a mean 1.6 to 1.9 eV a molecule (47% to 57% of the mean size). Their spread doesn't show this error, and how it's shared among the steps is unknown.", "A random 75 early fragments were searched again, about three times as hard and from another seed. In rev-vdW-DF2 that found a state over 0.1 eV lower (3% of a mean formation energy) in 6 of them, by at most 0.8 eV. The larger ones among them had had about 50 to 65 starts on PET-MAD, where later ones have 112."], "first_starts_that_became_something_else_on_PET-MAD": {"Al(CH3)2* + CH3*": 68, "Al(CH3)* + 2 CH3*": 4}, "adsorption_energy_eV": {"reaction": "Al(CH3)3(g) → Al(CH3)3*", "rev-vdW-DF2": -1.49, "r²SCAN+rVV10": -1.74, "optB88-vdW": -1.47, "RPBE": -0.5, "range": "1.24 eV, 95% of their mean size (0.27 eV without RPBE)", "signs": "agree"}, "formation_energy_eV": {"reaction": "Al(solid) + 3 CH4(g) → Al(CH3)3* + 1.5 H2(g)", "rev-vdW-DF2": 0.52, "r²SCAN+rVV10": 0.44, "optB88-vdW": 0.35, "RPBE": 1.6, "range": "1.25 eV, 172% of their mean size (0.17 eV without RPBE)", "signs": "agree"}, "desorption": {"about": "Whole, by detailed balance with an ideal gas, assuming that every collision sticks with no barrier, on 15 sites a nm². It may react sooner. The adsorbate's atoms vibrate harmonically on a rigid slab, with imaginary modes and those under 50 cm⁻¹ raised to that, which understates the entropy of what is loosely bound.", "°C": [200, 300, 400], "rev-vdW-DF2_zero_point_change_on_adsorbing_eV": 0.04, "free_energy_of_adsorption_at_10_Pa_eV": {"rev-vdW-DF2": [-0.04, 0.25, 0.53], "r²SCAN+rVV10": [-0.29, 0.0, 0.28], "optB88-vdW": [-0.03, 0.26, 0.55]}, "log10_rate_constant_per_s": {"rev-vdW-DF2": [3.5, 6.1, 7.9], "r²SCAN+rVV10": [0.9, 3.9, 6.0], "optB88-vdW": [3.7, 6.2, 8.0], "range": [2.8, 2.3, 2.0]}, "unbound_at_this_structure_or_too_weakly_bound_for_a_rate_in": ["RPBE"]}, "in_rev-vdW-DF2": {"bonded": "Al to 4 Al and 1 Ni; C to 1 Al (×2)", "bonds_to_the_slab_Å": {"Al1–Ni(s)": [2.56], "Al1–Al(s)": [2.65, 2.65, 2.93, 2.93], "C2–Al(s)": [2.16], "C10–Al(s)": [2.16]}, "own_bonds_Å": {"Al1–C2": 2.2, "Al1–C6": 1.97, "Al1–C10": 2.2}, "bader_charge_e": -0.44, "bader_charges_e": {"Al1": 1.96, "C2": -0.91, "C6": -0.7, "C10": -0.91}, "work_function_eV": {"clean": 4.22, "with_it": 3.89}, "d_band_centre_of_the_bonded_atoms_when_clean_eV": -1.98, "largest_move_of_a_slab_atom_Å": 0.57, "wavenumbers_cm-1": "83 99 104 120 146 154 166 192 194 223 260 311 380 383 507 546 612 632 661 665 666 1174 1192 1216 1371 1372 1382 1388 1389 1406 2894 2900 2919 2950 2958 2995 3005 3007 3011", "poses_and_their_eV_above_it_on_the_structures_mesh": [["Al to 4 Al and 1 Ni; C to 1 Al (×2)", 0.0], ["Al to 4 Al and 1 Ni; C to 1 Al (×3)", 0.25]], "structure_Å": "Al1 0.00 0.00 1.76; C2 0.68 -2.03 2.29; H3 1.66 -1.74 2.71; H4 0.73 -3.12 2.12; H5 -0.08 -1.96 3.09; C6 0.66 0.97 3.34; H7 0.32 2.02 3.35; H8 0.29 0.49 4.27; H9 1.76 0.98 3.38; C10 -2.13 -0.15 2.30; H11 -1.80 -0.86 3.08; H12 -2.21 0.85 2.73; H13 -3.17 -0.48 2.11; Ni(s) 0.09 0.14 -0.80; Al(s) -2.08 -0.27 0.13; Al(s) -0.34 2.33 0.01; Al(s) 2.28 0.58 0.01; Al(s) 0.55 -2.02 0.14"}, "doubts": ["Some of these results are doubtful; see the notes after them."], "notes_on_the_results": {"doubts": ["In DFT 2 of its 4 starts didn't stay whole, and the lowest of those became Al(CH3)* + 2 CH3*, so this minimum may be a high and short-lived one, whose energy is no guide to how strongly the face binds it."]}, "run_times": ["a search for a fragment's poses with the learned potential PET-MAD (97 atoms): 1,391 s on 16 vCPUs (Intel Xeon).", "relaxations with a learned potential, and not DFT (97 atoms): 28 s on one shared H100.", "rev-vdW-DF2 relaxation of a slab, 5 runs (84 to 97 atoms): 53 to 508 s each on 16 vCPUs (AMD EPYC, Intel Xeon).", "rev-vdW-DF2 single point on a slab, with a search for lower electronic states, 3 runs (84 to 97 atoms): 37 to 392 s each on 16 vCPUs (AMD EPYC, Intel Xeon).", "r²SCAN+rVV10 single point on a slab, with a search for lower electronic states, 2 runs (84 to 97 atoms): 130 to 174 s each on 16 vCPUs (AMD EPYC).", "optB88-vdW single point on a slab, with a search for lower electronic states, 2 runs (84 to 97 atoms): 73 to 96 s each on 16 vCPUs (AMD EPYC, Intel Xeon).", "RPBE single point on a slab, with a search for lower electronic states, 2 runs (84 to 97 atoms): 44 to 69 s each on 16 vCPUs (AMD EPYC, Intel Xeon).", "rev-vdW-DF2 force constants of an adsorbate by finite differences in the DFT code, 3 runs (97 atoms): 655 to 926 s each on 16 vCPUs (Intel Xeon)."]}